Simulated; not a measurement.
{"formula": "NaCuGaF6", "space_group": "P-31c", "property": "refractive index and optical absorption", "method": {"name": "r²SCAN by independent particles, moved to HSE06's gap, without excitons, local fields, phonons or spin–orbit coupling", "program": "dft", "known_error": "We have no test on magnets, and in our tests on 54 other crystals with direct gaps over 1.2 eV, it missed the refractive index measured below the gap by 3% on average."}, "notes": ["The onsets share the error of HSE06's gap. In our tests on 44 magnetic insulators of 3d metals, HSE06 missed the measured gap, mostly an edge of absorption, by 0.7 eV on average, and was usually too wide.", "Coordinates of k are in the reciprocal axes of the conventional cell.", "The remaining notes are on the crystal's structure and ground state.", "r²SCAN can choose the wrong magnetic order, or give one to a crystal that really has none."], "caution": "Some of these results are doubtful; see the notes after them.", "structure": {"cell": {"a": 5.182, "c": 9.656}, "sites": [["Na", "2b", 0, 0, 0], ["Cu", "2c", "1/3", "2/3", 0.25], ["Ga", "2d", "2/3", "1/3", 0.25], ["F", "12i", 0.0183, 0.371, 0.6414]], "relaxed_in": "r²SCAN", "starting_structure": "a calculated one from the Alexandria database"}, "values": {"refractive_index_at_long_wavelengths": 1.41, "electronic_permittivity": 1.98, "refractive_index_at_589_nm": 1.41, "refractive_index_at_589_nm_by_polarisation": {"across c": 1.42, "along c": 1.39}, "birefringence_at_long_wavelengths": 0.046, "birefringence_at_589_nm": 0.048, "abbe_number": 92, "onset_of_direct_absorption_at_1_per_μm_eV": 4.5, "onset_above_band_gap_eV": 0.04, "onset_of_direct_absorption_at_10_per_μm_eV": 7.75, "direct_absorption_at_589_nm_per_μm": 0, "efficiency_of_an_ideal_solar_cell_0.5_μm_thick_by_direct_absorption_percent": 0.0}, "ground_state": {"method": "r²SCAN", "program": "dft", "energy_above_hull_meV_per_atom": 18, "magnetic_order": "ferromagnetic", "kind_of_order_is_decided_in_this_method": false}, "notes_on_the_results": {"notes": ["Every transition is moved up by 3.33 eV, which makes the least direct gap 4.49 eV, as in HSE06. The band gap in HSE06 is 4.46 eV, and without phonons nothing is absorbed between the two.", "The transition across r²SCAN's least direct gap, at a point near k = (0.39, −0.19, 0.5), is forbidden or nearly so: its Kane energy 2|p|²/m is under 0.01 eV. No transition at that point up to 3.0 eV higher has a mean Kane energy of 1 eV.", "Some polarisation reaches 1 per μm at 4.49 eV, but from 5.51 to 6.37 eV none does, and only at 6.41 eV do they all. By axis, it is first reached at 4.50 eV across c and 6.39 eV along c. In between, the strongest absorption falls back to 0.00 per μm, at 4.81 eV.", "Up to 11 eV, the mean ε₂, smoothed by 0.1 eV, has peaks of 0.70 at 8.7 eV and 0.72 at 9.4 eV.", "The shift exceeds the gap that it corrects, so the strength of the absorption near the edge is uncertain. Where that absorption is strong, the index is uncertain too, even at long wavelengths. In a magnet one shift for all transitions is crude, and those within an ion's own shell, which colour many such crystals, are missing. Its magnetic order, with its orbitals, has less symmetry than the given structure, and so adds to any difference between polarisations. Domains, or warmth, would average that part out.", "A weaker band lies below the main absorption, and the onset at 1 per μm may be either's.", "The remaining notes are on the crystal's structure and ground state.", "The magnetic order is undecided, since the lowest states are too close to rank with confidence.", "A distortion to a lower symmetry strains the crystal by up to 2.4% and shifts atoms by up to 0.08 Å, which is averaged out in the structure that is given.", "Without a U, the gap in r²SCAN of a compound with moments on an open d shell can be several times too narrow."]}, "run_times": {"this_property": ["HSE06 single point with band energies (18 atoms, 32 k-points, bands at 2 k-points, spin-polarised): 73 s on 16 vCPUs (Intel Xeon).", "r²SCAN single point with independent-particle optics (18 atoms, 160 k-points, 40-point k-mesh for the optics, 135 bands, k·p interpolation between the k-points, spin-polarised): 55 s on 16 vCPUs (Intel Xeon).", "r²SCAN single point with independent-particle optics (18 atoms, 160 k-points, 1 k-point for the optics, 23 empty bands, spin-polarised): 38 s on 16 vCPUs (Intel Xeon).", "Together these used 44 vCPU-minutes."]}}